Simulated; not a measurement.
{"formula": "V2SiO4", "space_group": "Pnma", "property": "relaxed structure and formation energy", "method": {"name": "r²SCAN+U (U = 1 eV on V)", "program": "dft", "known_error": "On oxides and halides with a U in our tests, it missed measured formation enthalpies by 0.03 eV per atom and volumes by 1% on average. Its competing phases and elements may have used any of our builds. Put on one zero, their energies agreed within 0.13 meV per atom in nine of ten, but about one magnetic run in fifty ended in another state."}, "notes": ["A learned potential took the relaxation's first steps, and DFT finished it. No distortion of lower symmetry was looked for, except any that an order of spins or orbitals brings, so the crystal may be unstable against one.", "The hull is built from a list of measured and predicted phases of these elements, in the same method. Most of those were relaxed by a learned potential and then loosely by DFT, which in a few left the potential's cell as it was.", "The energies of the metals with a U, and of O₂, F₂ and Cl₂, each have a shift that is fitted to measured formation enthalpies.", "A label such as V1 counts that element's sites, in the structure's order.", "The formation energy is relative to V's fitted energy, diamond Si and O₂'s fitted energy.", "The relaxed crystal is itself among the listed phases, one from the Materials Project.", "A non-collinear magnetic order, of which none was calculated, may be lower.", "In our tests on oxides, the gap in r²SCAN with a U missed measured ones by 0.5 eV on average, and was about as often too wide as too narrow.", "r²SCAN+U can choose the wrong magnetic order, or give one to a crystal that really has none."], "caution": "Some of these results are doubtful; see the notes after them.", "structure": {"cell": {"a": 10.484, "b": 6.076, "c": 4.862}, "sites": [["V", "4a", 0, 0, 0], ["V", "4c", 0.2274, 0.25, 0.494], ["Si", "4c", 0.4053, 0.25, 0.9281], ["O", "4c", 0.05, 0.25, 0.7066], ["O", "4c", 0.405, 0.25, 0.2605], ["O", "8d", 0.1614, 0.5362, 0.2786]], "relaxed_in": "r²SCAN+U (U = 1 eV on V)", "before_relaxation": {"source": "a calculated one from the Alexandria database", "space_group": "Pnma", "cell": {"a": 10.704, "b": 6.259, "c": 4.888}, "sites": [["V", "4a", 0, 0, 0], ["V", "4c", 0.2253, 0.25, 0.4945], ["Si", "4c", 0.4051, 0.25, 0.9274], ["O", "4c", 0.0485, 0.25, 0.7095], ["O", "4c", 0.4052, 0.25, 0.2621], ["O", "8d", 0.1612, 0.539, 0.2801]]}}, "values": {"formation_energy_eV_per_atom": -2.583, "energy_above_hull_meV_per_atom": 27, "band_gap_eV": 2.14, "gap_is_direct": false, "least_direct_gap_eV": 2.28, "density_g_per_cm3": 4.16, "volume_Å3_per_atom": 11.06, "magnetic_order": "antiferromagnetic", "kind_of_order_is_decided_in_this_method": false, "net_moment_μB_per_formula_unit": 0.0, "dimensions_of_bonding": 3, "is_polar": false, "nearest_neighbours_Å": {"Si–O": 1.62, "V–O": 2.13}, "neighbours": {"V1": "6 O (2 at 2.15, 2 at 2.16 and 2 at 2.18 Å) [VO₆ octahedron, angles 73 to 107°]", "V2": "6 O at 2.13 to 2.23 Å [VO₆ octahedron, angles 71 to 108°]", "Si": "4 O (1 at 1.62, 2 at 1.64 and 1 at 1.65 Å) [SiO₄ tetrahedron, angles 102 to 116°]", "O1": "1 Si at 1.65 Å and 3 V (1 at 2.13 and 2 at 2.15 Å)", "O2": "1 Si at 1.62 Å and 3 V (2 at 2.16 and 1 at 2.18 Å)", "O3": "1 Si at 1.64 Å and 3 V (1 at 2.14, 1 at 2.18 and 1 at 2.23 Å)"}, "shortest_distances_of_other_pairs_Å": {"V–Si": 2.76, "V–V": 3.04, "Si–Si": 3.7}, "lowest_mixture_of_other_formulas": [{"formula": "VSiO3", "space_group": "C2/c", "share_of_atoms": 0.714, "formation_energy_eV_per_atom": -2.743, "structure_is_from": "the Materials Project"}, {"formula": "VO", "space_group": "Pmmn", "share_of_atoms": 0.286, "formation_energy_eV_per_atom": -2.125, "structure_is_from": "the Materials Project"}], "energy_above_that_mixture_meV_per_atom": -16}, "notes_on_the_results": {"notes": ["Through its 6 O, V1 shares edges with 4 V and 2 Si, and corners with 4 V (V–O–V 118 to 122°) and 2 Si. Through its 6 O, V2 shares edges with 2 V and 1 Si, and corners with 8 V (V–O–V 118 to 127°) and 4 Si. Through its 4 O, Si shares edges with 3 V, and corners with 6 V.", "The crystal lies 27 meV per atom above another structure of this formula, one from the Materials Project in space group Fd-3m. That structure has a formation energy of −2.609 eV per atom and 10.0 Å³ per atom, and is listed with 14 atoms in its primitive cell. On its own mesh of k-points, that structure's gap is 2.6 eV in r²SCAN+U (a full calculation may find another magnetic order, and a gap that differs by about 1 eV).", "The magnetic order is undecided, since the lowest states are too close to rank with confidence.", "In its magnetic order, a distortion shifts atoms by up to 0.04 Å, which is averaged out in the structure that is given.", "Occupations of the d shells' natural orbitals, out of 1 for each spin, with U = 1 eV on V: V1, majority 0.99, 0.98, 0.97, 0.15, 0.14 and minority 0.13, 0.12, 0.05, 0.04, 0.03; V2, majority 0.99 × 2, 0.98, 0.13 × 2 and minority 0.11 × 2, 0.04, 0.03 × 2.", "The band gap is indirect, from the zone-boundary point k = (0, 0.5, 0) to Γ. The least direct gap lies at Γ. Here k is in the reciprocal axes of the conventional cell."]}, "run_times": {"relaxation_and_ground_state": ["The learned potential PET-OMat, first guess at the structure, which DFT may not use (28 atoms): 11 s on 4 vCPUs (AMD EPYC).", "r²SCAN+U single point, 8 runs (28 atoms): from 13 s to 31 s (both of those: 36 k-points, spin-polarised, light settings) on 4 vCPUs (AMD EPYC), summing to 3.0 min.", "r²SCAN+U single point, 37 runs (spin-polarised): from 8 s (28 atoms, 36 k-points, light settings) to 50 s (28 atoms, 120 k-points) on 16 vCPUs, summing to 8.5 min.", "r²SCAN+U relaxation, 6 runs (28 atoms, 36 k-points, spin-polarised): from 17 s (6 steps) to 41 s (5 steps) on 16 vCPUs, summing to 2.5 min.", "r²SCAN+U single point with band energies, 3 runs (28 atoms, 120 k-points, spin-polarised): from 36 s (bands at 25 k-points) to 67 s (bands at 92 k-points) on 16 vCPUs (AMD EPYC), summing to 2.5 min.", "Together these used 3.8 vCPU-hours."]}}